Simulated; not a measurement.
{"formula": "Cu2BeGeS4", "space_group": "I-42m", "property": "infrared spectrum", "method": {"name": "r²SCAN, from the harmonic vibrations at Γ and the Born charges", "program": "dft", "known_error": "In our tests of r²SCAN on 200 measured infrared and Raman lines of 41 crystals, half of the frequencies were within 1.6% and nine in ten within 7%, soft ones worst, but no intensity was compared with a measurement."}, "notes": ["By symmetry, the optical modes are 2A1 + 2B1, seen in Raman spectra alone; 4B2 + 6E, seen in both Raman and infrared spectra; and A2, seen in neither.", "Only a few kinds of bond are examined in naming a mode's motion, so it may also stretch others.", "The lines are at their harmonic, transverse frequencies. Stability away from Γ wasn't calculated. Intensities are areas, averaged over directions and for a mole of the formula as it's written. A relative one has the largest as 100, and is null where symmetry forbids the line. Brackets give the direction of the field that is absorbed. Only the main shares of the kinetic energy are given.", "The remaining notes are on the crystal's structure and ground state.", "r²SCAN puts Cu's and Ag's filled d levels too high, so such a compound's gap is typically 0.6 to 1.1 eV too narrow, and can close."], "values": {"infrared_active_lines": 10, "strongest_line_cm-1": 459, "its_intensity_km_per_mol": 1228, "total_intensity_km_per_mol": 2534, "highest_polar_longitudinal_frequency_cm-1": 561, "lines": [{"frequency_cm-1": 105, "symmetry": "B1", "relative_intensity": null, "raman_active": true, "kinetic_energy": "Cu 89%"}, {"frequency_cm-1": 105, "symmetry": "E (⊥ c)", "relative_intensity": 0, "raman_active": true, "kinetic_energy": "Cu 44%, Ge 33%, S 20%"}, {"frequency_cm-1": 118, "symmetry": "E (⊥ c)", "relative_intensity": 0, "raman_active": true, "kinetic_energy": "Cu 89%"}, {"frequency_cm-1": 167, "symmetry": "B2 (∥ c)", "relative_intensity": 0, "raman_active": true, "kinetic_energy": "Ge 52%, Cu 26%, S 17%"}, {"frequency_cm-1": 219, "symmetry": "B2 (∥ c)", "relative_intensity": 2, "raman_active": true, "kinetic_energy": "S 51%, Cu 36%"}, {"frequency_cm-1": 249, "symmetry": "E (⊥ c)", "relative_intensity": 20, "raman_active": true, "kinetic_energy": "S 65%, Ge 17%, Cu 15%"}, {"frequency_cm-1": 279, "symmetry": "E (⊥ c)", "relative_intensity": 0, "raman_active": true, "kinetic_energy": "S 84%"}, {"frequency_cm-1": 308, "symmetry": "A2", "relative_intensity": null, "raman_active": false, "kinetic_energy": "S 100%"}, {"frequency_cm-1": 318, "symmetry": "A1", "relative_intensity": null, "raman_active": true, "kinetic_energy": "S 100%"}, {"frequency_cm-1": 345, "symmetry": "A1", "relative_intensity": null, "raman_active": true, "kinetic_energy": "S 100%"}, {"frequency_cm-1": 351, "symmetry": "B1", "relative_intensity": null, "raman_active": true, "kinetic_energy": "S 89%"}, {"frequency_cm-1": 354, "symmetry": "E (⊥ c)", "relative_intensity": 42, "raman_active": true, "kinetic_energy": "S 73%, Ge 26%", "motion": "stretches Ge–S"}, {"frequency_cm-1": 364, "symmetry": "B2 (∥ c)", "relative_intensity": 11, "raman_active": true, "kinetic_energy": "S 78%, Ge 21%", "motion": "stretches Ge–S"}, {"frequency_cm-1": 459, "symmetry": "E (⊥ c)", "relative_intensity": 100, "raman_active": true, "kinetic_energy": "Be 88%", "motion": "stretches Be–S"}, {"frequency_cm-1": 546, "symmetry": "B2 (∥ c)", "relative_intensity": 30, "raman_active": true, "kinetic_energy": "Be 81%, S 16%", "motion": "stretches Be–S"}]}, "structure": {"cell": {"a": 5.072, "c": 10.663}, "sites": [["Cu", "4d", 0, 0.5, 0.25], ["Be", "2a", 0, 0, 0], ["Ge", "2b", 0, 0, 0.5], ["S", "8i", 0.2398, 0.2398, 0.1198]], "relaxed_in": "r²SCAN", "starting_structure": "a calculated one, made by putting other elements into a structure from the Materials Project or the Crystallography Open Database and relaxing it with the learned potential PET-OMat"}, "ground_state": {"method": "r²SCAN", "program": "dft", "energy_above_hull_meV_per_atom": 26, "magnetic_order": "none"}, "notes_on_the_results": {"notes": ["The Born charges, as means over directions and each element's atoms, are 0.56 for Cu, 1.86 for Be, 3.00 for Ge and −1.50 for S. A line's dipole needn't follow from the mean Born charges, since their principal values run from 1.34 to 2.12 for Be and from −2.33 to −0.86 for S."]}, "run_times": {"this_property": ["r²SCAN DFPT Γ-point phonons, permittivity and Born charges with their ground state (8 atoms, 288 k-points, further k-points of its own for the field's response): 40 s on 16 vCPUs (AMD EPYC)."]}}